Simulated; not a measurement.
{"formula": "FeNiCu", "space_group": "Imm2", "property": "magnetocrystalline anisotropy and orbital moments", "method": {"name": "r²SCAN with spin–orbit coupling, in the projected form, by second variation, summed by tetrahedra", "program": "dft", "known_error": "On 20 ferromagnetic metals in our tests, given their measured structures and orders, it had the measured easy direction for 16 and the anisotropy constant within a factor of two for 10, but another order can reverse its sign. r²SCAN has no unique form for spins that can tilt. On 60 random magnets with small cells, in the DFT code but with smearing, older PAW data and coarser k-meshes, the spin–orbit part in its multicollinear form, which we trust less, differed from the projected form's by a median of 21%, and had the other sign for 6. In the projected form, second variation came within 10% of self-consistent runs for 56 of the 58 of those that had both."}, "notes": ["The anisotropy field is 2K/M, the magnetic hardness is √(K/μ₀M²), and the bound on the energy product is for a coercivity as large as that field.", "The anisotropy is for 0 K, and includes the dipolar energy. We haven't tested the orbital moments against measurements.", "The remaining notes are on the crystal's structure and ground state.", "r²SCAN puts the magnetic metals Cr, Fe and Co too low in energy beside many of their compounds, so one that has been made can seem unstable, most of all where that element is among its competing phases.", "r²SCAN can give a metal moments that are too large, or that the real one lacks, and can choose the wrong order."], "values": {"anisotropy_constant_MJ_per_m3": 0.26, "anisotropy_energy_meV_per_magnetic_atom": 0.028, "easy_axis": "b", "hard_axis": "a", "direction_is_clear_of_the_k_point_error": true, "anisotropy_field_T": 0.52, "magnetic_hardness_parameter": 0.46, "bound_on_the_energy_product_kJ_per_m3": 304, "spin_magnetisation_T": 1.25, "orbital_moments_μB": {"spins along b": {"Fe": 0.056, "Ni": 0.043, "Cu": 0.006}, "spins along c": {"Fe": 0.058, "Ni": 0.043, "Cu": 0.006}}}, "structure": {"cell": {"a": 2.523, "b": 3.546, "c": 7.561}, "sites": [["Fe", "2a", 0, 0, 0], ["Ni", "2a", 0, 0, 0.3362], ["Cu", "2a", 0, 0, 0.6709]], "relaxed_in": "r²SCAN", "starting_structure": "a calculated one from the Alexandria database"}, "ground_state": {"method": "r²SCAN", "program": "dft", "energy_above_hull_meV_per_atom": 69, "magnetic_order": "ferromagnetic"}, "notes_on_the_results": {"notes": ["Spin–orbit coupling is added to the collinear state by second variation. In r²SCAN the spin moments within atomic spheres are Fe 3.05, Ni 0.69, Cu 0.07 μB. The magnetic atoms are taken to be those of Fe and Ni.", "The easiest direction is b. Spins along c cost 0.0275 meV per magnetic atom more, and along a, the hardest, 0.0900. The barrier between the first two is K = 0.261 MJ/m³, to within about 0.036 from the k-points and how they are summed.", "In meV per magnetic atom, the energy along c less that along b is made of +0.0204 from spin–orbit coupling in second variation with smearing, +0.0023 from removing the smearing and +0.0048 from the dipolar fields between the atoms (without a sample's shape). Half the change in each element's spin–orbit energy is Fe −0.0077, Ni +0.0144, Cu +0.0132. That splits what two elements cause together equally between them, and would add up to the first part if second order were exact.", "Orbital moments are means over a site's atoms, projected on orthogonalised (Löwdin) atomic orbitals, in second variation, and positive where parallel to the atom's spin.", "The dipolar part is summed over the spin density of the run without spin–orbit coupling. It leaves out each atom's field on itself, taking an atom to be all the points that lie nearest to it. With touching spheres as the atoms, it would be +0.0049 meV per magnetic atom, in place of +0.0048.", "In its projected form, r²SCAN sees the spin density only along the direction that is being tested, so a tilt of the spins away from that direction has no exchange field.", "The finest k-mesh has 30,375 points. The directions' energies are summed on it by tetrahedra, which have no smearing but converge more slowly with the k-mesh. The density, the spin and orbital moments and the elements' shares have a Gaussian smearing of 0.1 eV. The PAW data and the cutoff, of 561 eV, are the defaults of the DFT code."]}, "run_times": {"this_property": ["r²SCAN single point (3 atoms, 1,125 k-points, spin-polarised): 23 s on 4 vCPUs (Intel Xeon).", "NumPy and SciPy, dipolar sum over the spin density: 2 s on 4 vCPUs (Intel Xeon).", "r²SCAN single point with force-theorem magnetic anisotropy, continued from the converged state, 2 runs (3 atoms, 1,125 k-points, spin-polarised): 2.6 min (9,000-point k-mesh for the non-self-consistent bands) and 6.2 min (30,375-point k-mesh for the non-self-consistent bands) on 4 vCPUs (Intel Xeon).", "Together these used 37 vCPU-minutes."]}}